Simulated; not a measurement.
{"formula": "BaCa2EuSb2O", "space_group": "I4mm", "property": "magnetic ground state among collinear orders", "method": {"name": "r²SCAN+rVV10", "program": "dft", "known_error": "On compounds whose moments are Eu's in our tests, it told rightly whether a magnet has a net moment or is an antiferromagnet in 40 of 65, gave a net moment to 25 of the 51 antiferromagnets, and gave moments to all 6 that have no magnetic order. Its competing phases and elements may have used any of our builds. Put on one zero, their energies agreed within 0.13 meV per atom in nine of ten, but about one magnetic run in fifty ended in another state."}, "notes": ["The moments are spins alone, and a site's is that within a sphere whose radius is about 0.4 of its atom's shortest bond.", "A label such as Sb2 counts that element's sites, in the structure's order.", "The values with spin–orbit coupling rest on a further run, with no atom moved and the spins started along c. All the others leave it out.", "r²SCAN can make the volume of a compound of divalent Eu 5% too small."], "caution": "Some of these results are doubtful; see the notes after them.", "values": {"magnetic_order": "ferromagnetic", "kind_of_order_is_decided_in_this_method": false, "net_moment_μB_per_formula_unit": 7.0, "magnetisation_T": 0.41, "site_moments_μB": {"Eu": 6.72, "Sb2": -0.05}, "spin_polarisation_at_fermi_level_percent": null, "with_spin_orbit": {"sizes_of_spin_moments_μB": {"Eu": 6.67}, "net_spin_moment_μB_per_formula_unit": 6.96}, "without_it_on_the_same_k_points": {"sizes_of_spin_moments_μB": {"Eu": 6.71}, "net_spin_moment_μB_per_formula_unit": 7.0}, "list_of_orders": [{"order": "spins opposed in none of the Eu–Eu pairs at 4.79 Å and all at 9.32 Å", "energy_meV_per_magnetic_atom": -0.3}, {"order": "parallel spins", "energy_meV_per_magnetic_atom": 0}, {"order": "spins opposed in half of the Eu–Eu pairs at 4.79 Å and half at 9.32 Å", "energy_meV_per_magnetic_atom": 2.6}, {"order": "spins opposed in all of the Eu–Eu pairs at 4.79 Å and half at 9.32 Å", "energy_meV_per_magnetic_atom": 8.1}]}, "structure": {"cell": {"a": 4.792, "c": 17.362}, "sites": [["Ba", "2a", 0, 0, 0], ["Ca", "4b", 0, 0.5, 0.1748], ["Eu", "2a", 0, 0, 0.3302], ["Sb", "2a", 0, 0, 0.5446], ["Sb", "2a", 0, 0, 0.8036], ["O", "2a", 0, 0, 0.1867]], "relaxed_in": "r²SCAN+rVV10", "starting_structure": "a calculated one from the Open Quantum Materials Database"}, "ground_state": {"method": "r²SCAN+rVV10", "program": "dft", "energy_above_hull_meV_per_atom": 7}, "notes_on_the_results": {"notes": ["By their coarse meshes of k-points, the list's energies can be several meV off.", "The magnetic order is undecided, since the lowest states are too close to rank with confidence. One of them has opposed spins and no net moment, and the values are for another.", "No state is clearly lower than this one, of those found from four collinear starts. The list's distances and energies, per Eu, are from rougher runs with fewer k-points, on the structure relaxed from parallel spins. With the full k-points, and relaxed only where that promised a gain, the best other state lies 0.1 meV per Eu lower. That is so slight that parallel spins are shown by convention.", "r²SCAN puts europium's filled 4f states too high, which often closes a gap, and then makes its magnetic order and spin polarisation unreliable. In that functional the crystal's electrons nearly fill whole bands, so the real one may well be a semiconductor.", "r²SCAN+rVV10 can choose the wrong magnetic order in a metal.", "No value is given for the spin polarisation at the Fermi level, since the states vary too steeply with energy there for an average to describe them."]}}